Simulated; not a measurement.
{"formula": "RbOsO4F", "space_group": "C2/m", "property": "Bader charges", "method": {"name": "r²SCAN, with Bader's analysis of the density", "program": "our DFT code", "known_error": "In our tests on over 100 crystals, our DFT code's and VASP's mean charges of an element differed by 0.01 e in the median, and by about 0.3 e at most, in perchlorates, where our DFT code's match a calculation with all the electrons."}, "notes": ["A Bader charge is not an oxidation state: in a salt it's usually smaller, and in an alloy it also counts how the atoms share the space.", "Our own script averages the atoms' charges, and gives any maximum of the density on a bond between two like atoms of a non-metal or metalloid to those atoms.", "The values leave out spin–orbit coupling.", "The remaining notes are on the crystal's structure and ground state.", "The gap in r²SCAN is typically 20 to 30% too narrow, by our tests.", "With spin–orbit coupling a gap in r²SCAN is usually too narrow, so it needn't be nearer the real one than the gap without."], "values": {"mean_charges_e": {"Rb": 0.93, "Os": 2.91, "O": -0.77, "F": -0.77}, "mean_basin_volumes_Å3": {"Rb": 27.1, "Os": 11.1, "O": 18.5, "F": 16.7}}, "structure": {"cell": {"a": 9.128, "b": 8.813, "c": 7.897, "beta": 95.57}, "sites": [["Rb", "4i", 0.1707, 0, 0.1808], ["Os", "4i", 0.3378, 0, 0.7491], ["O", "4i", 0.237, 0, 0.5548], ["O", "4i", 0.4869, 0, 0.3125], ["O", "8j", 0.1566, 0.3345, 0.136], ["F", "4i", 0.1235, 0, 0.8304]], "relaxed_in": "r²SCAN", "starting_structure": "a calculated one from the Alexandria database"}, "ground_state": {"method": "r²SCAN", "program": "our DFT code", "energy_above_hull_meV_per_atom": 0, "magnetic_order": "none"}, "notes_on_the_results": {"notes": ["The basins leave out 18% of the cell, where the density is under 0.001 electrons per bohr³."]}, "run_times": {"this_property": ["Our DFT code, r²SCAN single point with Bader charges (14 atoms, 147 k-points): 14 s on 16 vCPUs (Intel Xeon)."]}}